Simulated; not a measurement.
{"formula": "MnGa4", "space_group": "Im-3m", "property": "relaxed structure and ground state", "method": {"name": "r²SCAN+D3", "program": "dft", "in_general": "The crystal is relaxed with density functional theory in a plane-wave PAW code, using r²SCAN+D3, with spin. That is r²SCAN, a meta-GGA functional, with the D3(BJ) correction for dispersion forces. DFT starts from a learned potential's guess (PET-MAD or PET-OMat) where that lies near the starting structure, and from the starting structure too where the guess goes far. A few collinear magnetic orders are tried wherever a moment survives, and the relaxation keeps the starting symmetry unless such an order lowers it. All this is at 0 K, for perfectly ordered crystals, without zero-point energy, spin–orbit coupling or a Hubbard U. D3 adds an attraction between pairs of atoms, whose strength goes by their elements and their numbers of neighbours. It is used with Becke–Johnson damping and without its three-body term. D4 has one, but its pair terms differ too, since they depend on charges and have other fitted numbers. In the binding between layers, chains or molecules, that difference outweighed the triples in about half of 38 crystals that we compared. For some elements the pairs' strength can change abruptly with the number of neighbours, which put steps of up to 75 meV per atom in the energies of their measured crystals as we scaled the cells. Such steps turned up with Cr, Mn, Fe, Co, Ni, Ge, Mo, Tc, Ru, Pd, In, Sn, W, Re, Tl and Pb, though seldom with some of them.", "caveats": ["In our tests, without D3, r²SCAN made most magnetic metals' net moments too large, a few by over half. A weak moment can be several times too large, and even a large one may not be real."]}, "notes": ["In our tests, without D3, r²SCAN made most magnetic metals' net moments too large, a few by over half. A weak moment can be several times too large, and even a large one may not be real.", "The dispersion term of r²SCAN+D3 can change abruptly with an atom's number of neighbours. As we scaled measured crystals' cells, this put steps of up to 75 meV per atom in the energies of some with Mn. We didn't check this crystal or its elements' references for such a step. One could make its cell and energy wrong."], "values": {"volume_Å3_per_atom": 17.0, "density_g_per_cm3": 6.52, "formation_energy_eV_per_atom": -0.149, "band_gap_eV": 0.0, "magnetic_order": "antiferromagnetic", "net_spin_moment_μB_per_formula_unit": 0.0, "largest_atomic_spin_moment_μB": 1.83}, "structure": {"cell": {"a": 5.54}, "sites": [["Mn", "2a", 0, 0, 0], ["Ga", "8c", 0.25, 0.25, 0.25]], "relaxed_in": "r²SCAN+D3", "starting_structure": "a calculated one from the Materials Project", "before_relaxation": {"space_group": "Im-3m", "cell": {"a": 5.544}, "sites": [["Mn", "2a", 0, 0, 0], ["Ga", "8c", 0.25, 0.25, 0.25]]}}, "notes_on_the_results": {"notes": ["Relaxed MnGa₄: space group Im-3m, 5 atoms in the primitive cell, 17.00 Å³ per atom, 6.52 g/cm³", "Neighbours: Mn has 8 Ga at 2.40 Å [cube]. Ga has 2 Mn at 2.40 Å (180° apart) and 6 Ga at 2.77 Å.", "Formation energy: −0.149 eV per atom, from antiferromagnetic δ-Mn (space group Im-3m, not its usual form) and α-Ga (space group Cmce).", "Magnetism: antiferromagnetic, with no net moment. Spins are opposed in all of the Mn–Mn pairs at 4.80 Å and in none at 5.54 Å. The spins form alternating (100) layers, 2.8 Å apart. The moments within atomic spheres, whose radii are about 0.4 of each atom's shortest bond and so grow with it, are Mn ±1.83 μB.", "This is the lowest state found from nine collinear starts. On the structure relaxed from parallel spins, rougher runs with fewer k-points give the states these energies in meV per Mn, by the share of Mn–Mn pairs that are opposed: this order (all at 4.78 Å and none at 5.52 Å), −135; parallel (1.1 μB on Mn), 0; half at 4.78 Å and 2/3 at 5.52 Å, +14.7; half at 4.78 Å and all at 5.52 Å (1.3 μB on Mn), +100. With each relaxed and with the full k-points, this state lies 139 meV per Mn below parallel spins. The list leaves out the state without moments, which lies at +150.", "Band gap (r²SCAN+D3): none, so it is a metal. The density of states at the Fermi level, averaged over about 0.1 eV, is 0.22 per eV per atom."]}, "run_times": {"this_calculation": ["r²SCAN+D3 single point, 14 runs: from 7 s (5 atoms, 5×5×5 k-mesh, spin-polarised) to 21 s (10 atoms, 256 k-points, spin-polarised, light settings) on 4 vCPUs (Intel Xeon), summing to 2.8 min.", "r²SCAN+D3 relaxation, 2 runs (5 atoms, 8×8×8 k-mesh, spin-polarised, 4 steps): 11 s each on 4 vCPUs (Intel Xeon).", "r²SCAN+D3 relaxation, 2 runs (10 atoms, spin-polarised): 8 s (256 k-points, 5 steps) and 22 s (240 k-points, 6 steps) on 16 vCPUs (AMD EPYC).", "r²SCAN+D3 single point with band energies (10 atoms, 9×9×9 k-mesh, bands at 68 k-points, spin-polarised): 25 s on 16 vCPUs (Intel Xeon).", "s-dftd3, D3 dispersion energies at several volumes (5 atoms): 1 s on 4 vCPUs (AMD EPYC).", "Together these used 27 vCPU-minutes."]}}